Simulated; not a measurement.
{"formula": "CoIr", "space_group": "C2/m", "property": "relaxed structure and formation energy", "method": {"name": "r²SCAN", "program": "dft", "known_error": "On magnetic metals in our tests, it missed measured formation enthalpies by 0.08 eV per atom and volumes by 2% on average. Its competing phases and elements may have used any of our builds. Put on one zero, their energies agreed within 0.13 meV per atom in nine of ten, but about one magnetic run in fifty ended in another state."}, "notes": ["A learned potential took the relaxation's first steps, and DFT finished it. No distortion of lower symmetry was looked for, except any that an order of spins or orbitals brings, so the crystal may be unstable against one.", "The values with spin–orbit coupling rest on a further run, with no atom moved and the spins started along c. All the others leave it out.", "The hull is built from a list of measured and predicted phases of these elements, in the same method. Most of those were relaxed by a learned potential and then loosely by DFT, which in a few left the potential's cell as it was.", "In our tests the cohesive energies of 22 transition metals missed by 0.4 eV per atom on average, and a compound carries its elements' errors in proportion.", "The states at the Fermi level are averaged over about 0.1 eV.", "The formation energy is relative to ferromagnetic fcc Co (lower in r²SCAN than its usual form) and fcc Ir.", "r²SCAN puts the magnetic metals Cr, Fe and Co too low in energy beside many of their compounds, so one that has been made can seem unstable, most of all where that element is among its competing phases. In our tests, the formation energies of CoSb, Co₂P, Zr₂Co, HfCo₂, FeGe, FeSi and Cr₃Si lay about 0.1 to 0.2 eV per atom above measured ones, but those of Pt's alloys with Cr or Fe (CrPt₃, FePt, FePt₃ and Fe₃Pt) lay about as far below.", "r²SCAN can give a metal moments that are too large, or that the real one lacks, and can choose the wrong order."], "values": {"formation_energy_eV_per_atom": 0.059, "energy_above_hull_meV_per_atom": 59, "cohesive_energy_eV_per_atom": 5.87, "band_gap_eV": 0.0, "states_at_fermi_level_per_eV_per_atom": 1.01, "unenhanced_sommerfeld_coefficient_mJ_per_K2_per_mol_of_atoms": 2.38, "density_g_per_cm3": 16.49, "volume_Å3_per_atom": 12.65, "magnetic_order": "antiferromagnetic", "kind_of_order_is_decided_in_this_method": true, "net_moment_μB_per_formula_unit": 0.0, "formation_energy_with_spin_orbit_eV_per_atom": 0.051, "band_gap_with_spin_orbit_eV": 0.0, "states_at_fermi_level_with_spin_orbit_per_eV_per_atom": 1.03, "dimensions_of_bonding": 3, "is_polar": false, "nearest_neighbours_Å": {"Co–Ir": 2.54}, "neighbours": {"Co": "7 Ir at 2.54 to 2.65 Å and 5 Co (2 at 2.58, 1 at 2.61 and 2 at 2.67 Å) [cuboctahedron]", "Ir": "7 Co at 2.54 to 2.65 Å and 5 Ir (2 at 2.64, 1 at 2.66 and 2 at 2.67 Å) [cuboctahedron]"}, "lowest_mixture_of_other_formulas": [{"formula": "Co", "share_of_atoms": 0.5}, {"formula": "Ir", "share_of_atoms": 0.5}], "energy_above_that_mixture_meV_per_atom": 59}, "structure": {"cell": {"a": 8.678, "b": 2.666, "c": 4.452, "beta": 100.86}, "sites": [["Co", "4i", 0.1263, 0, 0.3802], ["Ir", "4i", 0.3754, 0, 0.1336]], "relaxed_in": "r²SCAN", "before_relaxation": {"source": "a calculated one from the Alexandria database", "space_group": "C2/m", "cell": {"a": 8.718, "b": 2.675, "c": 4.457, "beta": 100.71}, "sites": [["Co", "4i", 0.1268, 0, 0.3822], ["Ir", "4i", 0.3762, 0, 0.1278]]}}, "notes_on_the_results": {"notes": ["Another structure of this formula, one from the Materials Project in space group P-6m2, lies 48 meV per atom below the crystal. That structure has a formation energy of 0.011 eV per atom and 12.9 Å³ per atom, and is listed with 2 atoms in its primitive cell. On its own mesh of k-points, that structure's gap is zero in r²SCAN."]}, "run_times": {"relaxation_and_ground_state": ["The learned potential PET-OMat, first guess at the structure, which DFT may not use (4 atoms): 13 s on 4 vCPUs (AMD EPYC).", "r²SCAN single point, 6 runs (4 atoms): from 9 s (192 k-points, spin-polarised) to 30 s (972 k-points, spin-polarised, light settings) on 4 vCPUs (Intel Xeon), summing to 1.8 min.", "r²SCAN single point, 11 runs (8 atoms, spin-polarised): from 6 s (486 k-points, light settings) to 19 s (480 k-points, light settings) on 16 vCPUs, summing to 2.2 min.", "r²SCAN relaxation, 4 runs (spin-polarised): from 30 s (4 atoms, 784 k-points, 9 steps) to 2.1 min (4 atoms, 4,320 k-points, 6 steps) on 16 vCPUs (Intel Xeon), summing to 3.8 min.", "r²SCAN single point with band energies (8 atoms, 960 k-points, bands at 590 k-points, spin-polarised): 29 s on 16 vCPUs (Intel Xeon).", "r²SCAN single point with density of states (8 atoms, 225 k-points, 1,800-point k-mesh for the density of states, spin-polarised): 12 s on 16 vCPUs (Intel Xeon).", "r²SCAN+SOC single point with density of states (8 atoms, 225 k-points, 1,800-point k-mesh for the density of states): 2.3 min on 16 vCPUs (Intel Xeon).", "Together these used 2.5 vCPU-hours."]}}